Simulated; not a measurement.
{"material": "monolayer PtSe₂ on TiSe₂", "family": "contacts to monolayer semiconductors", "design": {"channel": "PtSe2", "contact": "TiSe2", "face": null}, "system": "monolayer PtSe₂ on TiSe₂", "channel": "PtSe₂", "contact": "TiSe₂", "contact_structure": "1T", "contact_face": "(0001)", "method": "One unstrained sheet on a slab of the contact, relaxed in r²SCAN+rVV10 by our DFT code, with 0.1 eV of Gaussian smearing, from a structure that the learned potential PET-MAD had chosen and relaxed. The free sheet's HSE06 band edges, with spin–orbit shifts from r²SCAN in VASP, are placed by the electrostatic potential at the sheet's innermost atoms. The values are the cells' weighted mean.", "check_against_measurements": {"summary": "Against published spectra of 18 monolayers on clean conductors (such as those of Bruix et al.), hole barriers were 0.20 eV off (root mean square, and 0.64 at worst), and the change from one channel to another 0.13 eV off, while three monolayer transistors' electron barriers (Xing et al. and Liu et al.) were 0.16 to 0.63 eV under the calculated ones. The change from one contact to another is much less sure: in those spectra it was 0.23 eV off, no better than predicting no change (0.20), and in devices, mostly of thicker flakes that were calculated as one sheet, it was 0.34 eV off against 0.42, a gain that rests on one laboratory's series, with only 5 of 14 large calculated changes measured at half their size or more. One more measured contact gave no result, as its relaxation didn't settle. A later comparison, with one spectrum each of MoSSe, WSSe, PtTe₂, phosphorene, arsenene and PbI₂ (such as that of Sakano et al.), was worse: their hole barriers were 0.38 eV off (0.73 for phosphorene), and a change of channel 0.41 eV, against 0.73 for predicting none. Beyond those, only the dichalcogenides of Mo and W, PtSe₂, InSe and GaSe were compared. The other properties, the metallic compounds and most of the other contacts weren't.", "properties": {"electron barrier": {"bar": "missed, with an error of 0.23 eV in a change of contact in spectra, against 0.20 for predicting no change, though it met the bar in devices and, over all the spectra, for a change of channel", "least_change_taken_as_resolved": "0.45 eV"}, "hole barrier": {"bar": "missed, with an error of 0.23 eV in a change of contact in spectra, against 0.20 for predicting no change, though it met the bar in devices and, over all the spectra, for a change of channel", "least_change_taken_as_resolved": "0.45 eV"}}, "failed": {"a barrier's change between two contacts, against spectra": "an error in a change of 0.23 eV, against a bar of 0.40 and 0.20 for predicting no change, though it beat that against devices"}}, "limits": "This is an ideal, clean and static contact to an undoped sheet, unlike a metal that is evaporated straight onto one. The free sheet's edges are moved rigidly, which leaves out the contact's screening of the gap and the mixing of their states. Barriers read from transistors can be far lower. Only pure Fe, Co and Ni have spin, and no charge density wave is looked for, though a contact's free top layer can relax into one. The sheet can shift one thin slab's work function by up to about 0.3 eV.", "definitions": "The electron barrier is the sheet's conduction edge less the Fermi level, and the hole barrier the Fermi level less its valence edge. The spacing is between the two facing planes of atoms. The work of separation parts the two without letting either relax.", "free_sheet": {"structure": "1T", "lattice_A": [3.684, 3.684], "ionisation_energy_eV": 5.874, "electron_affinity_eV": 4.133}, "values": {"electron_barrier_eV": 1.234, "hole_barrier_eV": 0.507, "work_function_of_slab_underside_eV": 5.527, "vacuum_level_change_on_adding_sheet_eV": -0.158, "rigid_work_of_separation_J_per_m2": 0.27, "spacing_between_outer_planes_A": 3.342}, "cells": [{"contact_thickness": "2 layers", "contact_strains": [-0.0013, -0.0013], "area_A2": 141.08, "weight": 1, "values": {"electron_barrier_eV": 1.234, "hole_barrier_eV": 0.507, "work_function_of_slab_underside_eV": 5.527, "vacuum_level_change_on_adding_sheet_eV": -0.158, "rigid_work_of_separation_J_per_m2": 0.27, "spacing_between_outer_planes_A": 3.342}, "largest_force_eV_per_A": 0.034, "structure_from_learned_potential": {"cell_A": [[0.0, 12.763, 0.0], [-11.053, -6.382, 0.0], [0.0, 0.0, 29.141]], "symbols": ["Pt", "Se", "Se", "Pt", "Se", "Se", "Pt", "Se", "Se", "Pt", "Se", "Se", "Pt", "Se", "Se", "Pt", "Se", "Se", "Pt", "Se", "Se", "Pt", "Se", "Se", "Pt", "Se", "Se", "Pt", "Se", "Se", "Pt", "Se", "Se", "Pt", "Se", "Se", "Se", "Se", "Se", "Se", "Se", "Se", "Se", "Se", "Se", "Se", "Se", "Se", "Se", "Ti", "Ti", "Ti", "Ti", "Ti", "Ti", "Ti", "Ti", "Ti", "Ti", "Ti", "Ti", "Ti", "Se", "Se", "Se", "Se", "Se", "Se", "Se", "Se", "Se", "Se", "Se", "Se", "Se", "Se", "Se", "Se", "Se", "Se", "Se", "Se", "Se", "Se", "Se", "Se", "Se", "Se", "Ti", "Ti", "Ti", "Ti", "Ti", "Ti", "Ti", "Ti", "Ti", "Ti", "Ti", "Ti", "Ti", "Se", "Se", "Se", "Se", "Se", "Se", "Se", "Se", "Se", "Se", "Se", "Se", "Se"], "positions_A": [[-11.165, 4.977, 20.774], [-11.16, 7.1, 22.108], [-9.314, 6.042, 19.458], [-7.481, 4.98, 20.794], [-7.466, 7.102, 22.134], [-5.636, 6.031, 19.462], [-9.305, 8.164, 20.794], [-9.303, 10.285, 22.138], [-7.459, 9.237, 19.477], [-11.16, 11.343, 20.814], [-11.174, 13.477, 22.14], [-9.322, 12.423, 19.51], [-5.626, 8.159, 20.792], [-5.617, 10.291, 22.119], [-3.795, 9.214, 19.454], [-7.466, 11.361, 20.805], [-7.475, 13.496, 22.133], [-5.639, 12.435, 19.46], [-9.33, 14.553, 20.812], [-9.33, 16.692, 22.128], [-7.501, 15.62, 19.476], [-1.958, 8.152, 20.795], [-1.956, 10.292, 22.105], [-0.126, 9.215, 19.476], [-3.789, 11.354, 20.764], [-3.794, 13.481, 22.099], [-1.949, 12.415, 19.431], [-5.641, 14.553, 20.784], [-5.647, 16.674, 22.13], [-3.796, 15.609, 19.453], [-1.949, 14.539, 20.769], [-1.959, 16.652, 22.126], [-0.088, 15.604, 19.474], [-3.799, 17.724, 20.796], [-3.799, 19.848, 22.133], [-1.952, 18.775, 19.487], [0.004, 0.018, 16.172], [-0.854, 3.474, 16.135], [-3.396, 1.0, 16.181], [-5.963, -1.471, 16.147], [-8.521, -3.913, 16.14], [-1.682, 6.907, 16.127], [-4.24, 4.446, 16.163], [-6.79, 1.961, 16.142], [-9.351, -0.477, 16.094], [-2.538, 10.327, 16.175], [-5.102, 7.875, 16.166], [-7.644, 5.408, 16.166], [-10.176, 2.952, 16.133], [-1.417, 1.472, 14.64], [-2.271, 4.927, 14.613], [-4.801, 2.455, 14.638], [-7.356, -0.011, 14.597], [-9.926, -2.462, 14.593], [-3.122, 8.358, 14.63], [-5.665, 5.892, 14.639], [-8.194, 3.432, 14.618], [-10.761, 0.99, 14.582], [-3.963, -0.985, 14.648], [-6.527, -3.451, 14.626], [-9.069, 6.857, 14.634], [-0.557, 10.8, 14.637], [-1.981, -0.476, 13.12], [-2.831, 2.958, 13.107], [-5.36, 0.504, 13.105], [-7.927, -1.963, 13.084], [-10.493, -4.422, 13.099], [-3.689, 6.409, 13.102], [-6.216, 3.944, 13.105], [-8.766, 1.493, 13.079], [-0.288, 5.415, 13.076], [-4.531, 9.839, 13.111], [-7.084, 7.369, 13.105], [-9.63, 4.922, 13.105], [-1.137, 8.87, 13.095], [0.0, 0.0, 10.051], [-0.85, 3.436, 10.051], [-3.401, 0.982, 10.051], [-5.952, -1.473, 10.051], [-8.503, -3.927, 10.051], [-1.7, 6.872, 10.051], [-4.251, 4.418, 10.051], [-6.802, 1.964, 10.051], [-9.353, -0.491, 10.051], [-2.551, 10.309, 10.051], [-5.102, 7.854, 10.051], [-7.652, 5.4, 10.051], [-10.203, 2.945, 10.051], [-1.417, 1.473, 8.524], [-2.267, 4.909, 8.524], [-4.818, 2.454, 8.524], [-7.369, 0.0, 8.524], [-9.92, -2.454, 8.524], [-3.118, 8.345, 8.524], [-5.668, 5.891, 8.524], [-8.219, 3.436, 8.524], [-10.77, 0.982, 8.524], [-3.968, -0.982, 8.524], [-6.519, -3.436, 8.524], [-9.069, 6.872, 8.524], [-0.567, 10.8, 8.524], [-1.984, -0.491, 7.0], [-2.834, 2.945, 7.0], [-5.385, 0.491, 7.0], [-7.936, -1.964, 7.0], [-10.486, -4.418, 7.0], [-3.684, 6.382, 7.0], [-6.235, 3.927, 7.0], [-8.786, 1.473, 7.0], [-0.283, 5.4, 7.0], [-4.535, 9.818, 7.0], [-7.086, 7.363, 7.0], [-9.636, 4.909, 7.0], [-1.134, 8.836, 7.0]]}, "structure_after_dft": {"cell_A": [[0.0, 12.763, 0.0], [-11.053, -6.382, 0.0], [0.0, 0.0, 29.141]], "symbols": ["Pt", "Se", "Se", "Pt", "Se", "Se", "Pt", "Se", "Se", "Pt", "Se", "Se", "Pt", "Se", "Se", "Pt", "Se", "Se", "Pt", "Se", "Se", "Pt", "Se", "Se", "Pt", "Se", "Se", "Pt", "Se", "Se", "Pt", "Se", "Se", "Pt", "Se", "Se", "Se", "Se", "Se", "Se", "Se", "Se", "Se", "Se", "Se", "Se", "Se", "Se", "Se", "Ti", "Ti", "Ti", "Ti", "Ti", "Ti", "Ti", "Ti", "Ti", "Ti", "Ti", "Ti", "Ti", "Se", "Se", "Se", "Se", "Se", "Se", "Se", "Se", "Se", "Se", "Se", "Se", "Se", "Se", "Se", "Se", "Se", "Se", "Se", "Se", "Se", "Se", "Se", "Se", "Se", "Se", "Ti", "Ti", "Ti", "Ti", "Ti", "Ti", "Ti", "Ti", "Ti", "Ti", "Ti", "Ti", "Ti", "Se", "Se", "Se", "Se", "Se", "Se", "Se", "Se", "Se", "Se", "Se", "Se", "Se"], "positions_A": [[-11.165, 4.974, 20.788], [-11.164, 7.096, 22.118], [-9.31, 6.039, 19.478], [-7.48, 4.977, 20.82], [-7.472, 7.102, 22.15], [-5.637, 6.032, 19.49], [-9.31, 8.162, 20.813], [-9.309, 10.286, 22.147], [-7.463, 9.232, 19.495], [-11.161, 11.346, 20.826], [-11.172, 13.479, 22.147], [-9.321, 12.421, 19.515], [-5.63, 8.16, 20.816], [-5.619, 10.295, 22.13], [-3.798, 9.213, 19.472], [-7.471, 11.358, 20.819], [-7.475, 13.49, 22.142], [-5.643, 12.432, 19.475], [-9.327, 14.55, 20.824], [-9.333, 16.685, 22.139], [-7.492, 15.622, 19.495], [-1.957, 8.156, 20.809], [-1.957, 10.295, 22.113], [-0.12, 9.215, 19.486], [-3.792, 11.354, 20.779], [-3.79, 13.478, 22.11], [-1.949, 12.415, 19.448], [-5.639, 14.551, 20.804], [-5.641, 16.67, 22.146], [-3.798, 15.612, 19.473], [-1.95, 14.54, 20.785], [-1.955, 16.652, 22.135], [-0.089, 15.606, 19.487], [-3.798, 17.728, 20.817], [-3.795, 19.854, 22.145], [-1.954, 18.78, 19.5], [0.002, 0.01, 16.165], [-0.856, 3.462, 16.129], [-3.404, 0.988, 16.172], [-5.964, -1.481, 16.142], [-8.52, -3.92, 16.132], [-1.686, 6.893, 16.122], [-4.246, 4.434, 16.151], [-6.796, 1.953, 16.135], [-9.354, -0.488, 16.095], [-2.541, 10.314, 16.167], [-5.104, 7.863, 16.154], [-7.647, 5.399, 16.153], [-10.181, 2.944, 16.129], [-1.411, 1.481, 14.639], [-2.262, 4.926, 14.606], [-4.804, 2.463, 14.63], [-7.355, 0.001, 14.599], [-9.916, -2.451, 14.592], [-3.11, 8.36, 14.625], [-5.658, 5.9, 14.623], [-8.199, 3.443, 14.611], [-10.757, 0.995, 14.588], [-3.958, -0.975, 14.646], [-6.514, -3.436, 14.615], [-9.062, 6.875, 14.625], [-0.553, 10.81, 14.637], [-1.986, -0.484, 13.115], [-2.836, 2.947, 13.101], [-5.367, 0.493, 13.1], [-7.931, -1.968, 13.078], [-10.498, -4.426, 13.094], [-3.691, 6.399, 13.095], [-6.224, 3.934, 13.099], [-8.773, 1.484, 13.075], [-0.292, 5.408, 13.072], [-4.532, 9.83, 13.105], [-7.089, 7.363, 13.099], [-9.637, 4.917, 13.1], [-1.138, 8.861, 13.092], [0.0, 0.0, 10.04], [-0.85, 3.436, 10.04], [-3.401, 0.982, 10.04], [-5.952, -1.473, 10.04], [-8.503, -3.927, 10.04], [-1.7, 6.872, 10.04], [-4.251, 4.418, 10.04], [-6.802, 1.964, 10.04], [-9.353, -0.491, 10.04], [-2.551, 10.309, 10.04], [-5.102, 7.854, 10.04], [-7.652, 5.4, 10.04], [-10.203, 2.945, 10.04], [-1.417, 1.473, 8.521], [-2.267, 4.909, 8.521], [-4.818, 2.454, 8.521], [-7.369, 0.0, 8.521], [-9.92, -2.454, 8.521], [-3.118, 8.345, 8.521], [-5.668, 5.891, 8.521], [-8.219, 3.436, 8.521], [-10.77, 0.982, 8.521], [-3.968, -0.982, 8.521], [-6.519, -3.436, 8.521], [-9.069, 6.872, 8.521], [-0.567, 10.8, 8.521], [-1.984, -0.491, 6.992], [-2.834, 2.945, 6.992], [-5.385, 0.491, 6.992], [-7.936, -1.964, 6.992], [-10.486, -4.418, 6.992], [-3.684, 6.382, 6.992], [-6.235, 3.927, 6.992], [-8.786, 1.473, 6.992], [-0.283, 5.4, 6.992], [-4.535, 9.818, 6.992], [-7.086, 7.363, 6.992], [-9.636, 4.909, 6.992], [-1.134, 8.836, 6.992]]}}], "run_times": ["starting structure from the learned potential PET-MAD (114 atoms): 27 s on 16 vCPUs (AMD EPYC).", "r²SCAN+rVV10 relaxation in our DFT code (114 atoms): 531 s on 60 vCPUs (AMD EPYC).", "r²SCAN+rVV10 single point in our DFT code (114 atoms): 249 s on 60 vCPUs (AMD EPYC).", "r²SCAN+rVV10 single points on the whole and its two parts in our DFT code (114 atoms): 150 s on 60 vCPUs (AMD EPYC)."]}